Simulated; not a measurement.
{"formula": "LiBH4", "space_group": "Pnma", "property": "orbital make-up of the electronic states", "method": {"name": "r²SCAN, with Löwdin's projections of the states", "program": "our DFT code", "known_error": "In our tests on 61 crystals, our DFT code and VASP agreed within 0.05 eV on a centre and 1 point on a share nine times in ten, but another choice of orbitals often changes a share by 10 to 60% of itself, and typically moves a centre by 0.1 eV, or by 0.3 for an early metal's d and 0.7 for a metal's p."}, "notes": ["Our DFT code projects the states on free atoms' orbitals, made orthogonal by Löwdin's method, and our own script averages over energy, so counts and shares are approximate.", "A shell's centre is the mean energy of the middle 80% of its filled states, over all its element's atoms, and its marks are the means around their 10% and 90% points. Its count includes its share of the bonds, so a formally empty shell has one too.", "Energies are from the valence-band top, and states are counted down to −12 eV, or −17 for B 2p. A shell may have gaps between its marks, so its centre is a mean and needn't be a level. Weight in a distant band can pull a mark far out, and the centre too.", "The shares of the highest filled and the lowest empty state are means over any states that are degenerate with them. Those within 0.3 eV can differ, since a flatter band nearby can outweigh that state.", "The remaining notes are on the crystal's structure and ground state.", "The gap in r²SCAN is typically 20 to 30% too narrow, by our tests."], "caution": "Some of these results are doubtful; see the notes after them.", "values": {"filled_shells": {"B 2p": {"electrons_per_atom": 2.9, "centre_eV": -1.05, "lower_mark_eV": -2.0, "upper_mark_eV": -0.3}, "H 1s": {"electrons_per_atom": 1.0, "centre_eV": -2.25, "lower_mark_eV": -6.6, "upper_mark_eV": -0.3}}, "shares_within_0.3_eV_of_the_valence_band_top_percent": {"H 1s": 50, "B 2p": 49, "the rest": 1}, "shares_within_0.3_eV_of_the_conduction_band_bottom_percent": {"B 2p": 28, "H 1s": 27, "the rest": 45}, "shares_of_the_highest_filled_state_percent": {"B 2p": 50, "H 1s": 50}, "shares_of_the_lowest_empty_state_percent": {"H 1s": 3, "B 2p": 2, "the rest": 95}}, "structure": {"cell": {"a": 7.189, "b": 4.369, "c": 6.548}, "sites": [["Li", "4c", 0.1563, 0.25, 0.1138], ["B", "4c", 0.3105, 0.25, 0.4257], ["H", "4c", 0.4038, 0.25, 0.2695], ["H", "4c", 0.4105, 0.25, 0.5757], ["H", "8d", 0.2099, 0.0258, 0.4243]], "relaxed_in": "r²SCAN", "starting_structure": "a calculated one from the Materials Project"}, "ground_state": {"method": "r²SCAN", "program": "our DFT code", "energy_above_hull_meV_per_atom": 0, "magnetic_order": "none"}, "notes_on_the_results": {"notes": ["The rest of the states lies in shells that aren't named, such as most elements' outer s, or in no orbital, as between the atoms. At the conduction-band bottom it is so large that the named shells are a poor description. Most metals' empty p shells aren't projected on, so their neighbours' counts and shares take in part of that weight."]}, "run_times": {"this_property": ["Our DFT code, r²SCAN single point with density of states (24 atoms, 96 k-points, 936-point k-mesh for the density of states): 9 s on 16 vCPUs (AMD EPYC)."]}}